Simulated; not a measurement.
{"formula": "Mn2N", "space_group": "C2/m", "property": "magnetic ground state among collinear orders", "method": {"name": "r²SCAN", "program": "dft", "known_error": "On metals of V to Ni other than oxides and halides in our tests, it told rightly whether a magnet has a net moment or is an antiferromagnet in 82 of 96, made strong magnets' net moments 14% too large on average, and gave moments to 13 of 22 that have no magnetic order. Its competing phases and elements may have used any of our builds. Put on one zero, their energies agreed within 0.13 meV per atom in nine of ten, but about one magnetic run in fifty ended in another state."}, "notes": ["The moments are spins alone, and a site's is that within a sphere whose radius is about 0.4 of its atom's shortest bond.", "Plain r²SCAN's moments in the antiferromagnetic metals that we tested were about right where the measured ones are large, but 1 to 2 μB too high where those are about 2 μB or less. Plain r²SCAN also gives moments, small or large, to many metals that have no magnetic order.", "r²SCAN's large moments on Mn made several metals' volumes over 5% too large in our tests."], "caution": "Some of these results are doubtful; see the notes after them.", "values": {"magnetic_order": "antiferromagnetic", "kind_of_order_is_decided_in_this_method": true, "net_moment_μB_per_formula_unit": 0.0, "site_moments_μB": {"Mn": [3.14, -3.14]}, "list_of_orders": [{"order": "spins opposed in 2/3 of the Mn–Mn pairs at 2.77 Å, 2/3 at 2.87 Å, 2/3 at 2.91 Å and none at 4.09 Å", "energy_meV_per_magnetic_atom": -221}, {"order": "the ground state's order (spins opposed in 2/3 of the Mn–Mn pairs at 2.77 Å, 1/3 at 2.87 Å, 2/3 at 2.91 Å and all at 4.09 Å)", "energy_meV_per_magnetic_atom": -206}, {"order": "spins opposed in 1/3 of the Mn–Mn pairs at 2.77 Å, 1/3 at 2.87 Å, 2/3 at 2.91 Å and all at 4.09 Å", "energy_meV_per_magnetic_atom": -93}, {"order": "parallel spins", "energy_meV_per_magnetic_atom": 0}]}, "structure": {"cell": {"a": 4.834, "b": 3.03, "c": 4.527, "beta": 92.1}, "sites": [["Mn", "4i", 0.3201, 0, 0.743], ["N", "2a", 0, 0, 0]], "relaxed_in": "r²SCAN", "starting_structure": "a calculated one from the Materials Project"}, "ground_state": {"method": "r²SCAN", "program": "dft", "energy_above_hull_meV_per_atom": 4}, "notes_on_the_results": {"notes": ["By their coarse meshes of k-points, the list's energies can be several meV off.", "The crystal's relaxation began in space group P-3m1 with 3 atoms in the primitive cell, and didn't keep that symmetry.", "Spins are opposed in all of the Mn–Mn pairs at 2.74 Å and in 5/6 at 2.85 Å. The pairs that N bridges at over 140° are Mn–N–Mn at 3.94 Å (180°) and 4.16 Å (180°), all opposed.", "This is the lowest state found from 26 collinear starts. The list's distances and energies, per Mn, are from rougher runs with fewer k-points, on one structure from earlier in the search, far from the final one. With the two compared states relaxed and with the full k-points, this state lies 200 meV per Mn below parallel spins. The order that is lowest in the list ends 2.4 meV per Mn above this one. The list leaves out further states, from +46 up."]}}